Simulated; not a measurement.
{"formula": "LaMn4Ge6", "space_group": "Cm", "property": "orbital make-up of the electronic states", "method": {"name": "r²SCAN, with Löwdin's projections of the states", "program": "our DFT code", "known_error": "In our tests on 61 crystals, our DFT code and VASP agreed within 0.05 eV on a centre and 1 point on a share nine times in ten, but another choice of orbitals often changes a share by 10 to 60% of itself, and typically moves a centre by 0.1 eV, or by 0.3 for an early metal's d and 0.7 for a metal's p."}, "notes": ["Our DFT code projects the states on free atoms' orbitals, made orthogonal by Löwdin's method, and our own script averages over energy, so counts and shares are approximate.", "A shell's centre is the mean energy of the middle 80% of its filled states, over all its element's atoms, and its marks are the means around their 10% and 90% points. Its count includes its share of the bonds, so a formally empty shell has one too.", "Energies are from the Fermi level, and states are counted down to −12 eV, or −17 for La 5d, Ge 4s and Ge 4p. A shell may have gaps between its marks, so its centre is a mean and needn't be a level. Weight in a distant band can pull a mark far out, and the centre too.", "Densities of states are of both spins, and are converged to about 5%, except beside narrow peaks and in dips. Those at the Fermi level are averaged over about 0.1 eV, so beside a steep edge they take in its tail.", "The rest of the states lies in shells that aren't named, such as most elements' outer s, or in no orbital, as between the atoms. Most metals' empty p shells aren't projected on, so their neighbours' counts and shares take in part of that weight.", "The d shell of La is wide enough to take in part of the neighbours' states, so its weight in the filled states and at the Fermi level can be too high.", "The f shell of La is empty in the free atom, so its count is mixed in from other states, and its weight in the filled states and at the Fermi level depends much on the projection.", "The remaining notes are on the crystal's structure and ground state.", "r²SCAN can give a metal moments that are too large, or that the real one lacks, and can choose the wrong order.", "r²SCAN's large moments on Mn made several metals' volumes over 5% too large in our tests."], "caution": "The crystal's structure or ground state is in some doubt; see the notes after the results.", "structure": {"cell": {"a": 8.898, "b": 9.735, "c": 6.331, "beta": 132.83}, "sites": [["La", "2a", 0, 0, 0], ["Mn", "2a", 0.2483, 0, 0.6962], ["Mn", "2a", 0.5357, 0, 0.2946], ["Mn", "4b", 0.1154, 0.3372, 0.0473], ["Ge", "2a", 0.5015, 0, 0.646], ["Ge", "2a", 0.8894, 0, 0.3911], ["Ge", "4b", 0.2713, 0.226, 0.5194], ["Ge", "4b", 0.2813, 0.2027, 0.9438]], "relaxed_in": "r²SCAN", "starting_structure": "a calculated one from the Alexandria database"}, "values": {"filled_shells": {"La 5d": {"electrons_per_atom": 2.2, "centre_eV": -2.89, "lower_mark_eV": -8.7, "upper_mark_eV": -0.5}, "La 4f": {"electrons_per_atom": 0.2, "centre_eV": -1.54, "lower_mark_eV": -5.1, "upper_mark_eV": -0.2}, "Mn 3d": {"electrons_per_atom": 5.7, "centre_eV": -2.71, "lower_mark_eV": -4.5, "upper_mark_eV": -0.8}, "Ge 4s": {"electrons_per_atom": 1.5, "centre_eV": -8.61, "lower_mark_eV": -10.9, "upper_mark_eV": -4.0}, "Ge 4p": {"electrons_per_atom": 2.8, "centre_eV": -3.06, "lower_mark_eV": -6.9, "upper_mark_eV": -0.8}}, "states_at_the_fermi_level_per_eV_per_atom": 0.35, "mean_states_per_eV_per_atom_in_ranges_from_the_fermi_level": {"−1.5 to 0 eV": 0.58, "−0.3 to 0 eV": 0.47, "0 to 0.3 eV": 0.38, "0 to 1.5 eV": 0.62}, "shares_at_the_fermi_level_percent": {"Mn 3d": 53, "Ge 4p": 28, "La 5d": 8, "Ge 4s": 3, "La 4f": 2, "the rest": 6}, "states_at_the_fermi_level_per_eV_per_atom_of_its_element": {"La 5d": 0.29, "La 4f": 0.068, "Mn 3d": 0.51, "Ge 4s": 0.021, "Ge 4p": 0.18}}, "ground_state": {"method": "r²SCAN", "program": "our DFT code", "energy_above_hull_meV_per_atom": 189, "magnetic_order": "ferrimagnetic", "kind_of_order_is_decided_in_this_method": false}, "notes_on_the_results": {"notes": ["Within 1.5 eV of the Fermi level the density of states, per eV and atom and averaged over about 0.1 eV, is highest (0.82) at +1.05 eV. Within 1.5 eV of the Fermi level it is lowest (0.32) at +0.05 eV.", "The remaining notes are on the crystal's structure and ground state.", "The crystal's relaxation began in space group I-42m with 11 atoms in the primitive cell, and didn't keep that symmetry.", "The magnetic order is undecided, since the lowest states are too close to rank with confidence."]}, "run_times": {"this_property": ["Our DFT code, r²SCAN single point with density of states (11 atoms, 7×7×7 k-mesh, 14×14×14 k-mesh for the density of states, spin-polarised): 8.9 min on 16 vCPUs (Intel Xeon)."]}}